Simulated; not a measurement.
{"formula": "ZnCoPuO6", "space_group": "P-31c", "property": "orbital make-up of the electronic states", "method": {"name": "r²SCAN+U (U = 2.3 eV on Co and 1 eV on Pu), with Löwdin's projections of the states", "program": "dft", "known_error": "We haven't tested it with a U on an f shell, and without a U another choice of orbitals often changes a share by 10 to 60% of itself, and typically moves a centre by 0.1 eV, or by 0.3 for an early metal's d and 0.7 for a metal's p."}, "notes": ["The DFT code projects the states on free atoms' orbitals, made orthogonal by Löwdin's method, and our own script averages over energy, so counts and shares are approximate.", "A shell's centre is the mean energy of the middle 80% of its filled states, over all its element's atoms, and its marks are the means around their 10% and 90% points. Its count includes its share of the bonds, so a formally empty shell has one too.", "What a shell has below the lowest energy that is counted, as in the 2s bands of N, O and F, is left out, so its count can be short.", "In our tests against measurement (in arXiv:1505.05245 and arXiv:2007.11150), r²SCAN put the d states of Zn and Cd 1.6 to 3.2 eV too high.", "Energies are from the valence-band top, and states are counted down to −12 eV, or −17 for Zn 3d. A shell may have gaps between its marks, so its centre is a mean and needn't be a level. Weight in a distant band can pull a mark far out, and the centre too.", "The U lowers the filled states of the shell that it acts on and raises the empty ones, so these figures depend on its size.", "In reality the 5f states of Pu are much changed by spin–orbit coupling and by correlation, which are left out, so their figures are only a rough guide.", "The shares of the highest filled and the lowest empty state are means over any states that are degenerate with them. Those within 0.3 eV can differ, since a flatter band nearby can outweigh that state.", "The rest of the states lies in shells that aren't named, such as most elements' outer s, or in no orbital, as between the atoms. Most metals' empty p shells aren't projected on, so their neighbours' counts and shares take in part of that weight.", "The d shell of Pu is wide enough to take in part of the neighbours' states, so its weight in the filled states can be too high.", "The remaining notes are on the crystal's structure and ground state.", "With spin–orbit coupling a gap in r²SCAN+U is usually too narrow, so it needn't be nearer the real one than the gap without.", "r²SCAN+U can choose the wrong magnetic order, or give one to a crystal that really has none."], "caution": "The crystal's structure or ground state is in some doubt; see the notes after the results.", "values": {"filled_shells": {"Zn 3d": {"electrons_per_atom": 9.9, "centre_eV": -4.68, "lower_mark_eV": -5.7, "upper_mark_eV": -2.7}, "Co 3d": {"electrons_per_atom": 7.1, "centre_eV": -2.48, "lower_mark_eV": -4.8, "upper_mark_eV": -0.5}, "Pu 6d": {"electrons_per_atom": 1.6, "centre_eV": -4.32, "lower_mark_eV": -6.0, "upper_mark_eV": -1.8}, "Pu 5f": {"electrons_per_atom": 4.7, "centre_eV": -2.22, "lower_mark_eV": -4.3, "upper_mark_eV": -1.0}, "O 2p": {"electrons_per_atom": 4.6, "centre_eV": -3.02, "lower_mark_eV": -5.5, "upper_mark_eV": -0.7}}, "shares_within_0.3_eV_of_the_valence_band_top_percent": {"O 2p": 64, "Co 3d": 22, "Pu 5f": 6, "Zn 3d": 4, "the rest": 3}, "shares_within_0.3_eV_of_the_conduction_band_bottom_percent": {"Pu 5f": 74, "O 2p": 17, "Co 3d": 6, "the rest": 3}, "shares_of_the_highest_filled_state_percent": {"O 2p": 76, "Co 3d": 13, "Zn 3d": 4, "Pu 5f": 4, "the rest": 2}, "shares_of_the_lowest_empty_state_percent": {"Pu 5f": 81, "O 2p": 8, "Co 3d": 3, "Pu 6d": 1, "the rest": 6}, "other_spins_edge_below_the_valence_band_top_eV": 0.02, "other_spins_edge_above_the_conduction_band_bottom_eV": 0.32, "top_and_bottom_have_opposite_spins": false}, "structure": {"cell": {"a": 5.013, "c": 9.06}, "sites": [["Zn", "2b", 0, 0, 0], ["Co", "2c", "1/3", "2/3", 0.25], ["Pu", "2d", "2/3", "1/3", 0.25], ["O", "12i", 0.0153, 0.3532, 0.1326]], "relaxed_in": "r²SCAN+U (U = 2.3 eV on Co and 1 eV on Pu)", "starting_structure": "a calculated one from the Alexandria database"}, "ground_state": {"method": "r²SCAN+U", "program": "dft", "energy_above_hull_meV_per_atom": 213, "magnetic_order": "ferromagnetic", "kind_of_order_is_decided_in_this_method": false}, "notes_on_the_results": {"notes": ["The remaining notes are on the crystal's structure and ground state.", "The ground state's moments on plutonium are the spins alone, without the orbital moments that spin–orbit coupling brings. The real moments on plutonium, and their order, may be quite different, or they may vanish.", "The magnetic order is undecided, since the lowest states are too close to rank with confidence.", "The gap depends on the order: in r²SCAN+U and on the same k-points, another state, with opposed spins and no net moment, has a gap that is 0.09 eV wider.", "The electrons with a U may settle in several states, and this is the lowest that a search found in this cell."]}, "run_times": {"this_property": ["r²SCAN+U single point with density of states (18 atoms, 108 k-points, 1,014-point k-mesh for the density of states, spin-polarised): 88 s on 16 vCPUs (Intel Xeon)."]}}